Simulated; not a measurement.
{"formula": "MgAg2Zn", "space_group": "I-4m2", "property": "orbital make-up of the electronic states", "method": {"name": "r²SCAN, with Löwdin's projections of the states", "program": "our DFT code", "known_error": "In our tests on 61 crystals, our DFT code and VASP agreed within 0.05 eV on a centre and 1 point on a share nine times in ten, but another choice of orbitals often changes a share by 10 to 60% of itself, and typically moves a centre by 0.1 eV, or by 0.3 for an early metal's d and 0.7 for a metal's p."}, "notes": ["Our DFT code projects the states on free atoms' orbitals, made orthogonal by Löwdin's method, and our own script averages over energy, so counts and shares are approximate.", "A shell's centre is the mean energy of the middle 80% of its filled states, over all its element's atoms, and its marks are the means around their 10% and 90% points. Its count includes its share of the bonds, so a formally empty shell has one too.", "In our tests against measurement (in arXiv:1505.05245 and arXiv:2007.11150), r²SCAN put the d states of Zn and Cd 1.6 to 3.2 eV too high.", "Energies are from the Fermi level, and states are counted down to −12 eV, or −17 for Zn 3d. A shell may have gaps between its marks, so its centre is a mean and needn't be a level. Weight in a distant band can pull a mark far out, and the centre too.", "Densities of states are of both spins, and are converged to about 5%, except beside narrow peaks and in dips. Those at the Fermi level are averaged over about 0.1 eV, so beside a steep edge they take in its tail."], "caution": "Some of these results are doubtful; see the notes after them.", "values": {"filled_shells": {"Ag 4d": {"electrons_per_atom": 9.9, "centre_eV": -5.34, "lower_mark_eV": -6.4, "upper_mark_eV": -4.3}, "Zn 3d": {"electrons_per_atom": 10.0, "centre_eV": -7.68, "lower_mark_eV": -7.8, "upper_mark_eV": -7.2}}, "states_at_the_fermi_level_per_eV_per_atom": 0.22, "mean_states_per_eV_per_atom_in_ranges_from_the_fermi_level": {"−1.5 to 0 eV": 0.28, "−0.3 to 0 eV": 0.25, "0 to 0.3 eV": 0.19, "0 to 1.5 eV": 0.24}, "shares_at_the_fermi_level_percent": {"Ag 4d": 6, "the rest": 94}, "states_at_the_fermi_level_per_eV_per_atom_of_its_element": {"Ag 4d": 0.024, "Zn 3d": 0.004}}, "structure": {"cell": {"a": 3.942, "c": 8.56}, "sites": [["Mg", "2a", 0, 0, 0], ["Ag", "2b", 0, 0, 0.5], ["Ag", "2c", 0, 0.5, 0.25], ["Zn", "2d", 0, 0.5, 0.75]], "relaxed_in": "r²SCAN", "starting_structure": "a calculated one from the Alexandria database"}, "ground_state": {"method": "r²SCAN", "program": "our DFT code", "energy_above_hull_meV_per_atom": 15, "magnetic_order": "none"}, "notes_on_the_results": {"notes": ["Within 1.5 eV of the Fermi level the density of states, per eV and atom and averaged over about 0.1 eV, is highest (0.32) at the upper end of that range. Within 1.5 eV of the Fermi level it is lowest (0.17) at +0.45 eV.", "The rest of the states lies in shells that aren't named, such as most elements' outer s, or in no orbital, as between the atoms. At the Fermi level it is so large that the named shells are a poor description. Most metals' empty p shells aren't projected on, so their neighbours' counts and shares take in part of that weight.", "The remaining notes are on the crystal's structure and ground state.", "Another structure of this formula, a measured one (COD 1509668) in space group Fm-3m, lies 11 meV per atom below the crystal."]}, "run_times": {"this_property": ["Our DFT code, r²SCAN single point with density of states (4 atoms, 10×10×10 k-mesh, 18×18×18 k-mesh for the density of states): 33 s on 4 vCPUs (AMD EPYC)."]}}